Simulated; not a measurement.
{"formula": "FeRh6Pt5", "space_group": "Immm", "property": "altermagnetism and spin splitting", "method": {"name": "r²SCAN", "program": "dft", "known_error": "Its classing of a given order agreed with a second analysis for all 137 antiferromagnets in our tests, so it is as sure as the calculated order and structure."}, "notes": ["The values leave out spin–orbit coupling.", "The remaining notes are on the crystal's structure and ground state.", "r²SCAN puts the magnetic metals Cr, Fe and Co too low in energy beside many of their compounds, so one that has been made can seem unstable, most of all where that element is among its competing phases.", "r²SCAN can give a metal moments that are too large, or that the real one lacks, and can choose the wrong order."], "structure": {"cell": {"a": 3.859, "b": 7.69, "c": 11.561}, "sites": [["Fe", "2a", 0, 0, 0], ["Rh", "4h", 0, 0.2594, 0.5], ["Rh", "8l", 0, 0.2454, 0.1652], ["Pt", "2d", 0.5, 0, 0.5], ["Pt", "4i", 0, 0, 0.3372], ["Pt", "4j", 0.5, 0, 0.1641]], "relaxed_in": "r²SCAN", "starting_structure": "a calculated one from the Alexandria database"}, "values": {"is_altermagnet": false, "largest_spin_moment_within_a_sphere_μB": 3.44}, "ground_state": {"method": "r²SCAN", "program": "dft", "energy_above_hull_meV_per_atom": 30, "magnetic_order": "antiferromagnetic"}, "notes_on_the_results": {"notes": ["In the calculated order, spins are parallel out to 3.86 Å, and opposed in all of the Fe–Fe pairs at 7.21 Å and in none at 7.69 Å. The real crystal's pattern can be another.", "It isn't an altermagnet, since a translation takes one spin's atoms to the other's, which makes the two spins' bands the same at every k-point. None of the orders that were searched is one."]}}